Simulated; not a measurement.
{"material": "AlN with Dy on 8.33% of the cation sites, stress-free", "wanted": "its permittivity, stiffness and piezoelectric constants", "series": ["AlN with 4 X on cation sites, in a cell of 48 formula units, stress-free: the element X changes", "AlN with n Dy on cation sites, in a cell of 48 formula units, stress-free: the number n changes"], "method": "Plane-wave PAW DFT in our DFT code, at 0 K, in a neutral periodic cell of 48 formula units, Al44Dy4N48, with a smooth cutoff centred at 570 eV (510 in HSE06). Structures were searched with the learned potential PET-MAD, and relaxed on the forces of r²SCAN+rVV10. The cations are in one fixed quasi-random arrangement. The cell's a and c are relaxed, and it keeps its hexagonal shape. The 4f shell of Dy is held in the core. Values in r²SCAN, PBEsol, LDA and HSE06 are each relaxed again in that functional, on its own lattice. Gaps are between the last filled and the first empty level on four k-points that include Γ, after a search for lower electronic states. Optical permittivities and Born charges are by perturbation theory, on k-points that our DFT code refines. The ions' harmonic response, the stiffness and the Berry phases are by finite differences on the k-point (¼, ¼, ¼), and in HSE06 on those four points.", "definitions": "Permittivities are relative and at fixed strain, stiffnesses are at fixed field, and piezoelectric constants are the proper ones. All are those of one domain, with no part from moving walls, hopping defects or a change of phase. Axis 3 is c, from a cation to the anion that it bonds along c, and the tensors are averaged about it. d33f = e33/C33 and e31f = e31 − e33·C13/C33 are a clamped film's, kt² = e33²/(e33² + ε₀·ε33·C33), and the sound speed is the longitudinal one at open circuit. The effective polar frequency is that at which one vibration with all the Born charges' strength would give the ions' part of the permittivity. The shifts are means along axis 3, for a field or a strain along it, and linearity is tested only there. Coordinations are Hoppe's effective ones.", "known_errors": ["Mean errors of r²SCAN+rVV10 against measurements at room temperature, with marks that were set beforehand: undoped wurtzites' stiffness, 5% on 15 values (mark 10%); undoped wurtzites' piezoelectric constants, 17% on 6 values (mark 20%); undoped wurtzites' static permittivity, 8% on 5 values (mark 15%); AlScN's stiffness, 5% on 14 values (mark 10%) and 8% on 6 changes with doping (mark 50%); AlScN's piezoelectric constants e, 10% on 11 values (mark 20%) and 22% on 2 changes with doping (mark 50%); AlScN's piezoelectric constants d, 13% on 7 values (mark 30%); d33 in wurtzite alloys other than AlScN, 57% on 4 values (mark 30%), which misses; their gain in d33, 37% on 6 changes with doping (mark 50%); AlN alloys' coupling, 36% on 7 values (mark 30%) and 65% on 2 changes with doping (mark 50%), which misses; AlN alloys' sound speed, 6% on 5 values (mark 7%) and 20% on 3 changes with doping (mark 50%); AlN alloys' static permittivity, 19% on 8 values (mark 20%); wurtzites' optical permittivity, 12% on 11 values (mark 10%) and 37% on 5 changes with doping (mark 50%), which misses.", "For AlN and its alloys alone, the sizes were off by these amounts: static permittivity −35 to +15% (9 values); constants e −13 to +24% (14 values); constants d −22 to +28% (9 values); coupling −4 to +94% (7 values); stiffness −16 to +14% (19 values); optical permittivity −6 to −3% (3 values).", "Most alloys' measured values are films' or resonators', and laboratories differ by up to about half, so that error may not all be the method's. Strained films, GaN's piezoelectric constants and hosts other than AlN, GaN and ZnO weren't checked against measurements.", "Against denser k-meshes, in three alloys, the semilocal permittivities, stiffnesses and e33 moved by 0.2% at most, and the shears' e by under 2%.", "In 8 polar cells VASP, along our DFT code's patterns of shifts, differed on average by 12.6% in the ions' part of ε33, 1.2% in e33 and 0.3% in C33.", "In 12 nitride alloys, the standard deviation between two or three quasi-random arrangements was 0 to 8% in e33, 1 to 12% in d33f and 0 to 5% in ε33."], "phases": {"wurtzite": {"static_permittivity_33": {"r²SCAN+rVV10": 10.18, "r²SCAN": 10.22, "PBEsol": 10.88, "LDA": 10.61, "HSE06": 10.18}, "static_permittivity_11": {"r²SCAN+rVV10": 8.43, "r²SCAN": 8.46, "PBEsol": 8.95, "LDA": 8.76, "HSE06": 8.37}, "optical_permittivity_33": {"r²SCAN+rVV10": 4.65, "r²SCAN": 4.63, "PBEsol": 5.08, "LDA": 4.98, "HSE06": 4.54}, "optical_permittivity_11": {"r²SCAN+rVV10": 4.48, "r²SCAN": 4.47, "PBEsol": 4.87, "LDA": 4.79, "HSE06": 4.38}, "e33_C_per_m2": {"r²SCAN+rVV10": 1.66, "r²SCAN": 1.61, "PBEsol": 1.75, "LDA": 1.81, "HSE06": 1.68}, "e31_C_per_m2": {"r²SCAN+rVV10": -0.65, "r²SCAN": -0.62, "PBEsol": -0.68, "LDA": -0.71, "HSE06": -0.65}, "e15_C_per_m2": {"r²SCAN+rVV10": -0.34, "r²SCAN": -0.32, "PBEsol": -0.35, "LDA": -0.37, "HSE06": -0.33}, "d33_pm_per_V": {"r²SCAN+rVV10": 7.0, "r²SCAN": 6.8, "PBEsol": 8.4, "LDA": 8.3, "HSE06": 7.3}, "d31_pm_per_V": {"r²SCAN+rVV10": -2.9, "r²SCAN": -2.8, "PBEsol": -3.5, "LDA": -3.5, "HSE06": -3.0}, "d15_pm_per_V": {"r²SCAN+rVV10": -3.1, "r²SCAN": -2.9, "PBEsol": -3.6, "LDA": -3.6, "HSE06": -3.0}, "d33f_pm_per_V": {"r²SCAN+rVV10": 4.99, "r²SCAN": 4.84, "PBEsol": 5.74, "LDA": 5.69, "HSE06": 5.12}, "e31f_C_per_m2": {"r²SCAN+rVV10": -1.22, "r²SCAN": -1.17, "PBEsol": -1.34, "LDA": -1.4, "HSE06": -1.25}, "thickness_coupling_kt2_percent": {"r²SCAN+rVV10": 8.4, "r²SCAN": 7.9, "PBEsol": 9.4, "LDA": 9.9, "HSE06": 8.7}, "C33_GPa": {"r²SCAN+rVV10": 332, "r²SCAN": 332, "PBEsol": 304, "LDA": 319, "HSE06": 328}, "C11_GPa": {"r²SCAN+rVV10": 358, "r²SCAN": 357, "PBEsol": 334, "LDA": 350, "HSE06": 357}, "C12_GPa": {"r²SCAN+rVV10": 141, "r²SCAN": 138, "PBEsol": 136, "LDA": 144, "HSE06": 140}, "C13_GPa": {"r²SCAN+rVV10": 116, "r²SCAN": 113, "PBEsol": 115, "LDA": 121, "HSE06": 117}, "C44_GPa": {"r²SCAN+rVV10": 109, "r²SCAN": 109, "PBEsol": 99, "LDA": 103, "HSE06": 109}, "sound_speed_along_c_km_per_s": {"r²SCAN+rVV10": 9.55, "r²SCAN": 9.53, "PBEsol": 9.22, "LDA": 9.34, "HSE06": 9.51}, "gap_eV": {"r²SCAN+rVV10": 4.17, "r²SCAN": 4.19, "PBEsol": 3.48, "LDA": 3.71, "HSE06": 4.92}, "lattice_constants_A": {"r²SCAN+rVV10": [3.165, 5.025], "r²SCAN": [3.169, 5.034], "PBEsol": [3.174, 5.031], "LDA": [3.148, 4.99], "HSE06": [3.168, 5.021]}, "what_explains_them_in_r²SCAN+rVV10": {"c_over_a": 1.588, "mean_u": 0.3841, "least_and_most_buckling_of_a_column_A": [0.41, 0.65], "volume_per_cation_site_A3": 21.8, "density_g_per_cm3": 3.982, "by_element": {"Al": {"coordination": 4.0, "bond_A": 1.899, "bader_charge_e": 2.5, "born_charge_11_33_e": [2.56, 2.71], "shift_against_N_pm_per_MV_per_cm": 0.23, "shift_against_N_pm_per_percent_of_strain": 0.89}, "Dy": {"coordination": 4.1, "bond_A": 2.195, "bader_charge_e": 1.88, "born_charge_11_33_e": [3.08, 3.28], "shift_against_N_pm_per_MV_per_cm": 0.36, "shift_against_N_pm_per_percent_of_strain": 2.6}, "N": {"coordination": 3.8, "bond_A": 1.906, "bader_charge_e": -2.44, "born_charge_11_33_e": [-2.6, -2.76]}}, "largest_shear_stress_that_the_held_shape_leaves_GPa": 0.6, "effective_polar_frequency_11_33_per_cm": [638, 571], "ions'_part_of_the_permittivity_33": {"linear": 5.53, "between fields of ±1 MV/cm": 5.52}, "with_the_ions_clamped": {"e33_C_per_m2": -0.47, "C33_GPa": 439}, "ions'_part_of_e33_C_per_m2": {"linear": 2.13, "between strains of ±0.5%": 2.13}}}}, "changes": {"from": "AlN, stress-free", "the wurtzite phase's static permittivity along c": {"r²SCAN+rVV10": 1.03, "r²SCAN": 1.05, "PBEsol": 1.09, "LDA": 1.08, "HSE06": 1.03, "methods_agree_on_the_sign": "yes"}, "the wurtzite phase's e33, in C/m²": {"r²SCAN+rVV10": 0.15, "r²SCAN": 0.15, "PBEsol": 0.16, "LDA": 0.17, "HSE06": 0.15, "methods_agree_on_the_sign": "yes"}, "the wurtzite phase's d33 with its plane clamped, in pm/V": {"r²SCAN+rVV10": 1.07, "r²SCAN": 1.03, "PBEsol": 1.26, "LDA": 1.26, "HSE06": 1.1, "methods_agree_on_the_sign": "yes"}, "the wurtzite phase's thickness coupling kt², in %": {"r²SCAN+rVV10": 1.6, "r²SCAN": 1.5, "PBEsol": 1.8, "LDA": 2.0, "HSE06": 1.6, "methods_agree_on_the_sign": "yes"}, "the wurtzite phase's C33, in GPa": {"r²SCAN+rVV10": -52, "r²SCAN": -52, "PBEsol": -50, "LDA": -52, "HSE06": -53, "methods_agree_on_the_sign": "yes"}}, "r²SCAN+rVV10_structure_of_the_wurtzite_phase": {"cell_A": [[9.496, 0.0, 0.0], [0.0, 10.965, 0.0], [0.0, 0.0, 10.051]], "fractional_positions": {"Al": "0.9986 0.0026 0.0002; 0.1647 0.2506 0.9989; 0.0015 0.1669 0.2506; 0.1565 0.4146 0.2459; 0.9932 0.9992 0.5006; 0.1591 0.2523 0.4997; 0.9996 0.1671 0.7494; 0.1611 0.4185 0.7552; 0.9979 0.5010 0.9999; 0.1639 0.7496 0.0008; 0.0033 0.6677 0.2502; 0.1583 0.9158 0.2447; 0.9924 0.4978 0.5014; 0.1580 0.7545 0.5003; 0.0011 0.6654 0.7500; 0.1616 0.9160 0.7577; 0.3320 0.0004 0.0022; 0.5008 0.2462 0.0071; 0.3293 0.1731 0.2462; 0.5080 0.4069 0.2479; 0.5075 0.2438 0.4937; 0.3306 0.1601 0.7551; 0.3307 0.5022 0.0105; 0.4953 0.7531 0.9940; 0.3280 0.6802 0.2476; 0.5021 0.9206 0.2437; 0.5065 0.7543 0.5080; 0.3263 0.6721 0.7538; 0.5011 0.9172 0.7569; 0.6691 0.0006 0.9992; 0.8342 0.2489 0.9999; 0.6709 0.1629 0.2496; 0.8371 0.4098 0.2511; 0.6755 0.9963 0.4994; 0.8335 0.2481 0.4993; 0.6686 0.1581 0.7482; 0.8395 0.4153 0.7517; 0.6701 0.4954 0.0026; 0.8400 0.7539 0.9962; 0.8397 0.9213 0.2495; 0.6796 0.4983 0.5052; 0.8362 0.7506 0.5073; 0.6725 0.6700 0.7518; 0.8363 0.9174 0.7511", "Dy": "0.3334 0.9995 0.4916; 0.4994 0.4103 0.7490; 0.3297 0.5034 0.4791; 0.6661 0.6700 0.2458", "N": "0.0001 0.0058 0.1880; 0.1634 0.2514 0.1865; 0.9982 0.1632 0.4421; 0.1366 0.4070 0.4307; 0.0003 0.0017 0.6919; 0.1676 0.2508 0.6931; 0.9999 0.1674 0.9388; 0.1657 0.4177 0.9468; 0.9957 0.5023 0.1886; 0.1627 0.7504 0.1881; 0.9977 0.6628 0.4426; 0.1391 0.9098 0.4306; 0.9997 0.4992 0.6921; 0.1623 0.7543 0.6917; 0.0010 0.6654 0.9386; 0.1638 0.9165 0.9476; 0.3296 0.0037 0.1992; 0.5022 0.2422 0.1937; 0.3301 0.1933 0.4313; 0.5286 0.4063 0.4415; 0.3292 0.9941 0.7130; 0.4986 0.2194 0.6800; 0.3329 0.1680 0.9454; 0.4966 0.4155 0.9677; 0.3330 0.5026 0.2086; 0.4780 0.7640 0.1769; 0.3338 0.7003 0.4353; 0.5279 0.9075 0.4300; 0.3114 0.5119 0.6982; 0.4991 0.7507 0.6996; 0.3299 0.6668 0.9435; 0.5014 0.9203 0.9444; 0.6710 0.9994 0.1876; 0.8364 0.2460 0.1905; 0.6725 0.1600 0.4389; 0.8347 0.4128 0.4408; 0.6694 0.9937 0.6910; 0.8318 0.2488 0.6907; 0.6667 0.1672 0.9397; 0.8350 0.4142 0.9405; 0.6724 0.4787 0.1869; 0.8571 0.7633 0.1823; 0.6692 0.6649 0.4657; 0.8351 0.9133 0.4408; 0.6890 0.5086 0.6923; 0.8384 0.7532 0.6967; 0.6680 0.6667 0.9488; 0.8345 0.9195 0.9391"}}, "run_times": ["one phase's search with PET-MAD, and its r²SCAN+rVV10 relaxations in our DFT code, 2 runs (96 atoms): 147 to 265 s each on 8 vCPUs (Intel Xeon).", "r²SCAN+rVV10 relaxations and responses to fields and strains, for 1 phase, in our DFT code (96 atoms): 576 s on 16 vCPUs (AMD EPYC).", "the phases relaxed again in r²SCAN, in our DFT code, with steps from PET-MAD (96 atoms): 87 s on 8 vCPUs (Intel Xeon).", "r²SCAN relaxations and responses to fields and strains, for 1 phase, in our DFT code (96 atoms): 568 s on 16 vCPUs (Intel Xeon).", "the phases relaxed again in PBEsol, in our DFT code, with steps from PET-MAD (96 atoms): 43 s on 8 vCPUs (Intel Xeon).", "PBEsol relaxations and responses to fields and strains, for 1 phase, in our DFT code (96 atoms): 380 s on 16 vCPUs (Intel Xeon).", "the phases relaxed again in LDA, in our DFT code, with steps from PET-MAD (96 atoms): 36 s on 8 vCPUs (AMD EPYC).", "LDA relaxations and responses to fields and strains, for 1 phase, in our DFT code (96 atoms): 661 s on 16 vCPUs (Intel Xeon).", "HSE06 relaxations and responses to fields and strains, for 1 phase, in our DFT code (96 atoms): 5,658 s on 16 vCPUs (Intel Xeon)."]}